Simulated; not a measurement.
{"formula": "Tl3BiI4Br2", "space_group": "C2", "property": "relaxed structure and formation energy", "method": {"name": "r²SCAN+rVV10", "program": "dft"}, "notes": ["A learned potential took the relaxation's first steps, and DFT finished it. No distortion of lower symmetry was looked for, except any that an order of spins or orbitals brings, so the crystal may be unstable against one.", "The values with spin–orbit coupling rest on a further run, with no atom moved. All the others leave it out. In our tests on four compounds of Pb, formation energies lay 0.12 eV per atom below measured enthalpies on average without the coupling, and 0.03 below with it.", "The hull is built from a list of measured and predicted phases of these elements, in the same method. Most of those were relaxed by a learned potential and then loosely by DFT, which in a few left the potential's cell as it was.", "Without spin–orbit coupling, which lowers free atoms of Tl, Pb, Bi and Po, the cohesive energy is too high.", "A label such as Tl1 counts that element's sites, in the structure's order.", "Our list of phases has no other structure of this formula, so none was compared.", "Without spin–orbit coupling, the gap in r²SCAN+rVV10 of a compound of Pb, Bi or Po can be far wider than the real one, as it is in PbTe and Bi₂Te₃.", "With spin–orbit coupling a gap in r²SCAN+rVV10 is usually too narrow, so it needn't be nearer the real one than the gap without."], "values": {"formation_energy_eV_per_atom": -0.688, "energy_above_hull_meV_per_atom": 56, "cohesive_energy_eV_per_atom": 2.53, "band_gap_eV": 2.28, "gap_is_direct": true, "least_direct_gap_eV": 2.28, "density_g_per_cm3": 5.83, "volume_Å3_per_atom": 42.4, "magnetic_order": "none", "formation_energy_with_spin_orbit_eV_per_atom": -0.604, "band_gap_with_spin_orbit_eV": 1.45, "least_direct_gap_with_spin_orbit_eV": 1.46, "dimensions_of_bonding": 3, "is_polar": true, "nearest_neighbours_Å": {"Bi–Br": 2.91, "Bi–I": 3.07, "Tl–Br": 3.23}, "neighbours": {"Tl1": "2 Br at 3.34 Å and 4 I (2 at 3.45 and 2 at 3.47 Å) [TlBr₂I₄ octahedron, angles 76 to 99°]", "Tl2 and Tl3": "2 Br at 3.23 to 3.29 Å and 4 I at 3.39 to 3.50 Å [TlBr₂I₄ octahedron, angles 78 to 99°]", "Bi": "2 Br at 2.91 Å and 4 I (2 at 3.07 and 2 at 3.11 Å) [BiBr₂I₄ octahedron, angles 86 to 96°]", "I1 and I2": "1 Bi at 3.07 to 3.11 Å and 3 Tl at 3.39 to 3.50 Å", "Br": "1 Bi at 2.91 Å and 3 Tl (1 at 3.23, 1 at 3.29 and 1 at 3.34 Å)"}, "lowest_mixture_of_other_formulas": [{"formula": "Tl3BiI6", "space_group": "P2_1/c", "share_of_atoms": 0.6, "formation_energy_eV_per_atom": -0.651, "structure_is_from": "the Materials Project"}, {"formula": "Tl2BiBr5", "space_group": "Pnma", "share_of_atoms": 0.32, "formation_energy_eV_per_atom": -0.925, "structure_is_by_analogy": true}, {"formula": "TlI", "space_group": "Cmcm", "share_of_atoms": 0.08, "formation_energy_eV_per_atom": -0.724, "structure_is_from": "the Materials Project"}], "energy_above_that_mixture_meV_per_atom": 56}, "structure": {"cell": {"a": 8.068, "b": 14.444, "c": 7.711, "beta": 109.34}, "sites": [["Tl", "2a", 0, 0, 0], ["Tl", "2a", 0, 0.3485, 0], ["Tl", "2b", 0, 0.8522, 0.5], ["Bi", "2a", 0, 0.676, 0], ["I", "4c", 0.233, 0.6741, 0.7502], ["I", "4c", 0.2319, 0.533, 0.2665], ["Br", "4c", 0.224, 0.8181, 0.2269]], "relaxed_in": "r²SCAN+rVV10", "before_relaxation": {"source": "a calculated one, made by putting other elements into a structure from the Materials Project or the Crystallography Open Database and relaxing it with the learned potential PET-OMat", "space_group": "C2", "cell": {"a": 8.425, "b": 14.623, "c": 8.257, "beta": 108.83}, "sites": [["Tl", "2a", 0, 0, 0], ["Tl", "2a", 0, 0.3403, 0], ["Tl", "2b", 0, 0.8428, 0.5], ["Bi", "2a", 0, 0.6721, 0], ["I", "4c", 0.2216, 0.6714, 0.7608], ["I", "4c", 0.2258, 0.5247, 0.2409], ["Br", "4c", 0.2077, 0.8148, 0.211]]}}, "notes_on_the_results": {"notes": ["Through their 4 I and 2 Br, Tl1 and Tl2 each share edges with 5 Tl and 3 Bi, and corners with 2 Tl (Tl–I/Br–Tl 162 to 175°). Through its 4 I and 2 Br, Tl3 shares edges with 4 Tl and 2 Bi, and corners with 4 Tl (Tl–Br/I–Tl 162 to 175°) and 2 Bi. Through its 4 I and 2 Br, Bi shares edges with 8 Tl, and corners with 2 Tl.", "The formation energy is relative to hcp Tl, rhombohedral Bi, solid I₂ and solid Br₂.", "No moments survive from a start with parallel spins.", "The band gap is direct, at the zone-boundary point k = (0, 1, 0). Here k is in the reciprocal axes of the conventional cell."], "on_the_method": {"known_error": "On compounds with a large volume per atom in our tests, it missed measured formation enthalpies by 0.06 eV per atom and volumes by 1.7% on average. Its competing phases and elements may have used any of our builds. Put on one zero, their energies agreed within 0.13 meV per atom in nine of ten, but about one magnetic run in fifty ended in another state."}}, "run_times": {"relaxation_and_ground_state": ["The learned potential PET-MAD, first guess at the structure, which DFT may not use (10 atoms): 26 s on 4 vCPUs (AMD EPYC).", "r²SCAN+rVV10 single point, 2 runs (10 atoms): 13 s (20 k-points) and 34 s (3×3×3 k-mesh, spin-polarised) on 4 vCPUs (Intel Xeon).", "r²SCAN+rVV10 relaxation, 3 runs (10 atoms): from 6 s (3×3×3 k-mesh, 2 steps) to 13 s (3×3×3 k-mesh, 10 steps) on 16 vCPUs (AMD EPYC), summing to 28 s.", "r²SCAN+rVV10 single point with band energies, 2 runs (10 atoms, 3×3×3 k-mesh): 6 s (bands at 30 k-points) and 13 s (bands at 80 k-points) on 16 vCPUs (AMD EPYC).", "r²SCAN+rVV10 single point with band energies (10 atoms, 3×3×3 k-mesh, bands at 15 k-points): 39 s on 4 vCPUs (Intel Xeon).", "r²SCAN+rVV10+SOC single point with band energies, 2 runs (10 atoms, 20 k-points): 15 s (bands at 10 k-points) and 17 s (with a search for the band edges over many further k-points) on 16 vCPUs (AMD EPYC).", "Together these used 29 vCPU-minutes."]}}